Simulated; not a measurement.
{"formula": "C14H15N3", "space_group": "Cc", "property": "orbital make-up of the electronic states", "method": {"name": "r²SCAN+rVV10, with Löwdin's projections of the states", "program": "our DFT code", "known_error": "In our tests on 61 crystals, our DFT code and VASP agreed within 0.05 eV on a centre and 1 point on a share nine times in ten, but another choice of orbitals often changes a share by 10 to 60% of itself, and typically moves a centre by 0.1 eV, or by 0.3 for an early metal's d and 0.7 for a metal's p."}, "notes": ["Our DFT code projects the states on free atoms' orbitals, made orthogonal by Löwdin's method, and our own script averages over energy, so counts and shares are approximate.", "A shell's centre is the mean energy of the middle 80% of its filled states, over all its element's atoms, and its marks are the means around their 10% and 90% points. Its count includes its share of the bonds, so a formally empty shell has one too.", "Energies are from the valence-band top, and states are counted down to −12 eV. A shell may have gaps between its marks, so its centre is a mean and needn't be a level. Weight in a distant band can pull a mark far out, and the centre too.", "The shares of the highest filled and the lowest empty state are means over any states that are degenerate with them. Those within 0.3 eV can differ, since a flatter band nearby can outweigh that state.", "The rest of the states lies in shells that aren't named, such as most elements' outer s, or in no orbital, as between the atoms.", "The remaining notes are on the crystal's structure and ground state.", "In a crystal of molecules, the gap in r²SCAN+rVV10 was typically 35 to 45% narrower than by G₀W₀ in our tests."], "caution": "Some of these results are doubtful; see the notes after them.", "values": {"filled_shells": {"C 2p": {"electrons_per_atom": 2.8, "centre_eV": -5.0, "lower_mark_eV": -9.6, "upper_mark_eV": -1.1}, "H 1s": {"electrons_per_atom": 0.7, "centre_eV": -6.03, "lower_mark_eV": -10.0, "upper_mark_eV": -3.3}, "N 2p": {"electrons_per_atom": 3.7, "centre_eV": -4.9, "lower_mark_eV": -10.0, "upper_mark_eV": -0.4}}, "shares_within_0.3_eV_of_the_valence_band_top_percent": {"C 2p": 55, "N 2p": 41, "H 1s": 1, "the rest": 3}, "shares_within_0.3_eV_of_the_conduction_band_bottom_percent": {"C 2p": 84, "N 2p": 5, "H 1s": 2, "the rest": 8}, "shares_of_the_highest_filled_state_percent": {"C 2p": 56, "N 2p": 40, "H 1s": 2, "the rest": 3}, "shares_of_the_lowest_empty_state_percent": {"C 2p": 83, "N 2p": 6, "H 1s": 3, "the rest": 8}}, "structure": {"cell": {"a": 10.809, "b": 12.367, "c": 9.298, "beta": 114.61}, "sites": [["C", "4a", 0, 0.0249, 0], ["C", "4a", 0, 0.2653, 0.0365], ["C", "4a", 0.0344, 0.373, 0.073], ["C", "4a", 0.0515, 0.185, 0.1536], ["C", "4a", 0.1235, 0.4034, 0.2254], ["C", "4a", 0.1404, 0.2167, 0.3069], ["C", "4a", 0.1768, 0.3245, 0.3413], ["C", "4a", 0.1951, 0.0919, 0.9493], ["C", "4a", 0.2299, 0.1271, 0.8275], ["C", "4a", 0.2932, 0.0955, 0.1056], ["C", "4a", 0.3245, 0.4074, 0.0218], ["C", "4a", 0.361, 0.1622, 0.8609], ["C", "4a", 0.4228, 0.134, 0.1377], ["C", "4a", 0.4581, 0.1664, 0.0167], ["H", "4a", 0.0602, 0.3055, 0.5434], ["H", "4a", 0.0297, 0.007, 0.7975], ["H", "4a", -0.009, 0.4347, -0.0174], ["H", "4a", 0.1508, 0.4876, 0.2526], ["H", "4a", 0.1532, 0.1251, 0.7065], ["H", "4a", 0.1833, 0.1553, 0.3979], ["H", "4a", 0.2478, 0.3467, 0.4601], ["H", "4a", 0.2693, 0.0664, 0.2007], ["H", "4a", 0.2721, 0.4793, 0.0354], ["H", "4a", 0.2503, 0.3504, 0.9432], ["H", "4a", 0.3876, 0.1857, 0.7647], ["H", "4a", 0.3748, 0.3687, 0.1376], ["H", "4a", 0.4336, 0.3837, 0.88], ["H", "4a", 0.4309, 0.2578, 0.4176], ["H", "4a", 0.498, 0.1368, 0.2592], ["N", "4a", 0.0096, 0.0776, 0.1261], ["N", "4a", 0.0647, 0.0484, 0.9043], ["N", "4a", 0.4185, 0.4366, 0.9539]], "relaxed_in": "r²SCAN+rVV10", "starting_structure": "a measured one from the Crystallography Open Database"}, "ground_state": {"method": "r²SCAN+rVV10", "program": "our DFT code", "energy_above_hull_meV_per_atom": 158, "magnetic_order": "none"}, "notes_on_the_results": {"notes": ["What a shell has below the lowest energy that is counted, as in the 2s bands of N, O and F, is left out, so its count can be short. That limit may run through a band here, so the marks and centres of H 1s and N 2p may depend on it.", "The remaining notes are on the crystal's structure and ground state.", "Its volume ends 8% smaller than in the measured structure from which it began. The calculation leaves out thermal and zero-point expansion."]}, "run_times": {"this_property": ["Our DFT code, r²SCAN+rVV10 single point with density of states (64 atoms, 48 k-points, 448-point k-mesh for the density of states): 2.6 min on 16 vCPUs (AMD EPYC)."]}}